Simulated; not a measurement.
{"material": "amorphous SiO₂/largely crystalline HfO₂ with an oxide layer of V", "family": "dipole layers between amorphous silica and largely crystalline hafnia", "design": {"dopant": "V", "codopant": null, "share": 50}, "added_cations_1e14_per_cm2": {"V": 7.26}, "method": "Learned potentials made this structure. NEP89 quenched the two films, and PET-MAD relaxed them, and then, with every mass set to 25 u, melted the middle of the stack at 5000 K, held it at 3200 K for 4.5 ps, cooled it to 1400 K in 9 ps and then to 100 K, and relaxed it. r²SCAN at 500 eV (PAW, Γ point, dipole correction) then relaxed it for up to 12 steps, towards 0.12 eV/Å. Atoms tagged 0 stayed where the potentials put them, and those tagged 2 moved as one body. The undoped stacks' and crystalline oxides' values were calculated beforehand in the DFT code, with the same PAW files. A threshold shift is the vacuum step of a blank, which is the same stack with a layer of HfO₂, less this stack's.", "check_against_measurements": "This method missed its check: for six elements, differences between mean shifts were 0.32 V off, where 0.25 was allowed and predicting no change gives 0.44. That supports a large change's direction, and not its size. The other quantities are unchecked. No measured shift was compared for V.", "limits": "There is no silicon channel, gate metal or fixed charge, and the layer was put at the interface by hand. The potentials have no explicit long-range electrostatics. PET-MAD's energies favour large dipoles more than r²SCAN's do, so it probably exaggerates differences between layers. The slab's free faces can set its gap. The melt's height is fixed by an assumed volume for each oxide, which the added thickness mostly repeats.", "note": "This is one small glass. Its step scatters from glass to glass by 0.6 to 1.2 V, depending on the layer, so only the mean of many is a prediction. A state's shares are as the DFT code divides it among the atoms, and another division would give other shares.", "zero_of_the_shifts": "The blank only adds HfO₂ to HfO₂, which should shift nothing, yet its vacuum step lies 0.26 ± 0.05 V from that of the stack with no layer, for an unknown cause. So the zero of these shifts is unsure by about that much, and those from the blank were mostly more negative than the measured ones.", "threshold_shift_of_all_cells_V": {"mean": -0.254, "standard_error": 0.067, "cells": 125, "mean_from_the_stack_with_no_layer": 0.003}, "r2SCAN": {"vacuum_step_hafnia_less_silica_eV": 0.022, "slab_gap_eV": 1.705, "highest_filled_state_shares": {"Si": 0.0, "O": 0.95, "Hf": 0.05, "V": 0.01}, "lowest_empty_state_shares": {"Si": 0.01, "O": 0.25, "Hf": 0.02, "V": 0.72}, "threshold_shift_V": -0.419, "largest_force_left_eV_per_angstrom": 0.15, "dopants": {"V": {"effective_coordination_number": 3.83, "oxygen_bond_angstrom": 1.72, "share_of_its_oxygens_on_Si": 0.25, "share_of_its_oxygens_on_Hf": 0.5}}, "Si_O_Si_bridges": 44, "oxygens_on_one_Si": 8, "O_O_bonds": 0}, "structure_from_the_learned_potentials": {"cell_angstrom": [10.5, 10.5, 31.0], "elements": "Si O O Si Si Si Si O O Si Si O Si O O O O O O Si O O Si O O O O Si O Si O Si O O O O O O Si O O O Si O Si O Si Si O Si O Si Si O O Si O O O O O O O Si O Si O O O O O O O O O O Hf O O O O O O Hf Hf O Hf Hf Hf Hf O Hf O O Hf Hf Hf O O O O O O Hf Hf O O O O O O O Hf O O Hf O O O O O Hf O Hf O O O O O O O Hf O Hf O Hf Hf O O O Hf O Hf Hf O O V V O V O O O O O V O O V V O O V O O O O O O O O V", "tags": "1110011111001010100011011001101010001010101110000111001010011011011101011112112112111111121112112111212211211121221112212111221212211211211122111111111111111111111111111111", "positions_angstrom": [[7.744, 3.522, 12.444], [3.243, 2.821, 10.69], [3.178, 8.147, 11.291], [3.596, 3.694, 6.672], [5.059, 10.08, 8.492], [5.579, 5.285, 11.998], [3.175, 5.624, 13.56], [8.177, 2.089, 13.009], [8.055, 3.589, 10.84], [1.818, 7.386, 11.636], [6.963, 6.134, 8.26], [6.933, 4.547, 8.55], [9.754, 9.322, 11.092], [4.485, 0.013, 5.282], [3.205, 5.353, 15.17], [4.47, 0.942, 7.796], [2.23, 2.969, 15.277], [0.477, 1.61, 7.939], [4.698, 9.013, 7.344], [1.615, 8.083, 7.131], [9.773, 3.666, 15.731], [10.104, 5.651, 9.445], [4.222, 6.594, 6.625], [1.767, 6.121, 10.618], [4.796, 4.946, 10.597], [10.227, 4.294, 7.281], [6.672, 10.283, 8.659], [4.378, 9.198, 11.302], [2.09, 1.788, 12.849], [5.058, 1.201, 6.279], [4.639, 6.091, 13.045], [3.952, 9.093, 5.881], [9.981, 10.259, 9.771], [4.401, 7.62, 5.344], [2.312, 8.982, 5.922], [0.42, 6.954, 7.059], [2.036, 6.691, 13.115], [8.428, 6.353, 7.557], [4.399, 3.548, 9.8], [5.656, 6.439, 7.368], [0.555, 8.389, 11.438], [4.059, 3.789, 8.22], [8.206, 0.502, 13.217], [0.824, 3.858, 11.534], [7.222, 3.245, 9.477], [4.502, 2.638, 5.828], [7.608, 0.792, 7.76], [0.862, 3.185, 7.756], [8.03, 2.126, 8.631], [7.052, 7.605, 10.941], [7.105, 9.822, 16.906], [0.819, 4.871, 10.226], [9.959, 5.845, 7.798], [2.048, 3.235, 6.656], [8.497, 8.293, 11.028], [10.395, 0.1, 8.193], [6.818, 7.219, 9.411], [1.39, 3.783, 9.183], [3.802, 5.15, 6.024], [4.299, 9.926, 9.873], [4.174, 10.25, 12.514], [8.996, 0.065, 7.331], [1.787, 7.173, 16.131], [2.251, 3.124, 11.949], [0.916, 9.347, 7.932], [2.136, 1.512, 14.456], [5.759, 2.644, 9.862], [5.829, 8.524, 11.422], [6.688, 1.162, 6.444], [3.0, 4.187, 12.888], [2.917, 7.122, 7.54], [6.895, 6.217, 11.768], [0.87, 0.538, 21.284], [8.995, 9.842, 21.046], [8.046, 0.746, 19.277], [6.69, 0.292, 25.718], [4.964, 4.291, 19.951], [8.456, 7.238, 18.881], [8.62, 6.068, 24.078], [10.17, 5.568, 20.788], [5.237, 9.024, 14.74], [9.884, 4.028, 23.337], [3.811, 5.447, 21.129], [7.71, 2.771, 19.499], [10.037, 7.484, 19.98], [9.759, 0.555, 17.28], [10.066, 0.539, 19.603], [4.964, 7.193, 21.129], [0.093, 2.405, 22.319], [5.218, 5.869, 24.588], [6.446, 8.488, 21.778], [5.593, 2.335, 22.669], [5.921, 6.154, 19.675], [3.531, 9.46, 24.546], [2.646, 7.101, 17.942], [10.275, 5.972, 22.782], [7.557, 7.647, 23.372], [3.474, 0.186, 21.496], [5.878, 1.274, 20.496], [7.306, 2.161, 17.157], [6.602, 4.87, 25.562], [10.05, 6.333, 14.832], [0.322, 7.569, 23.842], [5.45, 9.911, 24.528], [2.283, 9.22, 20.624], [3.402, 7.813, 19.666], [7.364, 2.735, 23.628], [3.454, 8.097, 22.184], [5.948, 6.282, 22.755], [0.889, 8.086, 21.472], [1.942, 2.532, 23.463], [5.819, 1.273, 15.119], [2.694, 0.603, 23.29], [6.016, 7.939, 24.698], [4.036, 2.764, 21.392], [7.012, 10.136, 20.787], [4.939, 0.857, 17.753], [6.336, 0.324, 22.911], [4.576, 4.155, 23.565], [8.629, 0.177, 14.777], [3.464, 6.6, 25.09], [2.848, 4.147, 22.472], [9.254, 2.378, 20.837], [7.358, 5.77, 18.186], [8.499, 9.326, 23.989], [9.843, 0.86, 23.433], [9.015, 7.492, 21.924], [8.855, 2.456, 25.667], [6.552, 3.567, 21.038], [1.791, 5.694, 23.055], [4.411, 1.346, 24.114], [0.547, 2.324, 16.632], [5.922, 9.098, 19.317], [8.132, 0.984, 24.548], [8.888, 4.349, 18.793], [10.143, 9.322, 22.754], [8.257, 4.111, 24.763], [4.065, 8.803, 17.192], [6.197, 7.311, 17.264], [0.208, 2.316, 18.706], [2.414, 7.727, 23.846], [1.409, 9.658, 23.594], [4.006, 1.335, 19.735], [0.429, 4.311, 19.346], [3.676, 5.47, 17.72], [2.877, 10.337, 18.979], [8.737, 10.07, 16.355], [5.775, 8.851, 17.623], [0.977, 6.37, 18.819], [5.122, 10.411, 14.008], [9.339, 10.342, 12.288], [0.475, 9.22, 19.257], [7.798, 5.434, 16.141], [1.341, 3.569, 21.03], [6.346, 3.986, 18.477], [9.0, 4.986, 15.044], [1.57, 9.522, 16.772], [6.7, 10.459, 13.089], [5.754, 1.947, 16.666], [0.378, 7.827, 15.431], [6.166, 3.894, 12.625], [8.54, 4.581, 13.397], [2.877, 10.402, 17.047], [9.453, 8.527, 16.37], [1.533, 4.089, 17.395], [3.322, 0.472, 14.98], [2.325, 1.465, 17.24], [3.743, 3.078, 18.932], [0.688, 8.77, 14.213], [0.697, 1.087, 15.028], [4.639, 3.372, 16.358], [3.148, 4.213, 16.486]]}, "structure_after_r2SCAN": {"cell_angstrom": [10.5, 10.5, 31.0], "elements": "Si O O Si Si Si Si O O Si Si O Si O O O O O O Si O O Si O O O O Si O Si O Si O O O O O O Si O O O Si O Si O Si Si O Si O Si Si O O Si O O O O O O O Si O Si O O O O O O O O O O Hf O O O O O O Hf Hf O Hf Hf Hf Hf O Hf O O Hf Hf Hf O O O O O O Hf Hf O O O O O O O Hf O O Hf O O O O O Hf O Hf O O O O O O O Hf O Hf O Hf Hf O O O Hf O Hf Hf O O V V O V O O O O O V O O V V O O V O O O O O O O O V", "tags": "1110011111001010100011011001101010001010101110000111001010011011011101011112112112111111121112112111212211211121221112212111221212211211211122111111111111111111111111111111", "positions_angstrom": [[7.751, 3.615, 12.391], [3.276, 2.915, 10.716], [3.238, 8.216, 11.292], [3.596, 3.694, 6.672], [5.059, 10.08, 8.492], [5.603, 5.364, 11.959], [3.231, 5.775, 13.544], [8.235, 2.169, 12.847], [8.079, 3.695, 10.791], [1.874, 7.444, 11.579], [6.963, 6.134, 8.26], [6.933, 4.547, 8.55], [9.8, 9.351, 11.072], [4.485, 0.013, 5.282], [3.271, 5.646, 15.151], [4.47, 0.942, 7.796], [2.364, 3.232, 15.365], [0.477, 1.61, 7.939], [4.698, 9.013, 7.344], [1.615, 8.083, 7.131], [9.97, 4.129, 15.68], [10.138, 5.677, 9.44], [4.222, 6.594, 6.625], [1.835, 6.176, 10.557], [4.835, 5.019, 10.55], [10.227, 4.294, 7.281], [6.672, 10.283, 8.659], [4.442, 9.264, 11.342], [2.21, 1.942, 12.932], [5.058, 1.201, 6.279], [4.687, 6.226, 12.982], [3.952, 9.093, 5.881], [9.994, 10.3, 9.763], [4.401, 7.62, 5.344], [2.312, 8.982, 5.922], [0.42, 6.954, 7.059], [2.049, 6.787, 13.074], [8.428, 6.353, 7.557], [4.43, 3.598, 9.798], [5.656, 6.439, 7.368], [0.604, 8.424, 11.373], [4.059, 3.789, 8.22], [8.33, 0.611, 13.168], [0.883, 3.96, 11.555], [7.232, 3.257, 9.471], [4.502, 2.638, 5.828], [7.608, 0.792, 7.76], [0.862, 3.185, 7.756], [8.03, 2.126, 8.631], [7.096, 7.651, 10.915], [7.388, 10.277, 16.91], [0.872, 4.918, 10.21], [9.959, 5.845, 7.798], [2.048, 3.235, 6.656], [8.543, 8.329, 10.999], [10.395, 0.1, 8.193], [6.833, 7.24, 9.395], [1.39, 3.783, 9.183], [3.802, 5.15, 6.024], [4.34, 9.987, 9.904], [4.281, 10.262, 12.609], [8.996, 0.065, 7.331], [1.67, 7.36, 16.051], [2.315, 3.248, 11.988], [0.916, 9.347, 7.932], [2.244, 1.783, 14.556], [5.772, 2.668, 9.879], [5.897, 8.589, 11.413], [6.688, 1.162, 6.444], [3.073, 4.328, 12.896], [2.917, 7.122, 7.54], [6.942, 6.266, 11.74], [0.994, 1.105, 21.259], [9.072, 10.419, 21.035], [8.177, 1.287, 19.22], [6.773, 0.845, 25.68], [5.09, 4.792, 19.909], [8.582, 7.7, 18.847], [8.703, 6.621, 24.04], [10.254, 6.084, 20.764], [5.512, 9.434, 15.031], [9.967, 4.581, 23.298], [3.936, 5.953, 21.101], [7.799, 3.263, 19.511], [10.155, 7.986, 19.941], [9.916, 0.944, 17.28], [10.183, 1.055, 19.597], [5.063, 7.697, 21.074], [0.178, 2.952, 22.308], [5.301, 6.422, 24.549], [6.52, 9.034, 21.716], [5.634, 2.967, 22.736], [6.027, 6.653, 19.617], [3.613, 10.013, 24.508], [2.629, 7.747, 17.846], [10.354, 6.528, 22.754], [7.64, 8.2, 23.333], [3.583, 0.725, 21.481], [5.957, 1.761, 20.218], [7.281, 2.625, 16.952], [6.685, 5.423, 25.523], [9.946, 6.684, 14.465], [0.405, 8.122, 23.804], [5.533, 10.464, 24.489], [2.413, 9.713, 20.629], [3.434, 8.241, 19.64], [7.447, 3.288, 23.59], [3.572, 8.622, 22.152], [6.035, 6.821, 22.714], [0.984, 8.587, 21.464], [2.025, 3.084, 23.424], [5.861, 1.674, 14.817], [2.777, 1.156, 23.252], [6.099, 8.492, 24.66], [4.14, 3.294, 21.332], [7.093, 10.676, 20.735], [4.993, 1.229, 17.541], [6.418, 0.877, 22.872], [4.659, 4.708, 23.526], [8.793, 0.489, 14.728], [3.546, 7.153, 25.051], [2.909, 4.704, 22.403], [9.358, 2.928, 20.817], [7.489, 6.236, 18.144], [8.582, 9.879, 23.951], [9.926, 1.413, 23.395], [9.099, 8.042, 21.885], [8.938, 3.008, 25.629], [6.636, 4.032, 21.04], [1.874, 6.247, 23.017], [4.493, 1.899, 24.076], [0.675, 2.744, 16.623], [6.127, 9.551, 19.203], [8.215, 1.537, 24.51], [8.991, 4.839, 18.76], [10.224, 9.866, 22.731], [8.339, 4.664, 24.724], [4.248, 9.178, 17.214], [6.414, 7.767, 17.168], [0.28, 2.821, 18.678], [2.496, 8.28, 23.807], [1.492, 10.211, 23.556], [4.068, 1.875, 19.685], [0.496, 4.832, 19.323], [3.734, 6.061, 17.608], [3.159, 10.738, 19.01], [8.984, 10.413, 16.317], [5.97, 9.302, 17.522], [1.052, 6.862, 18.769], [5.33, 10.64, 14.016], [9.438, 10.369, 12.279], [0.61, 9.741, 19.276], [7.907, 5.775, 16.078], [1.448, 4.098, 20.986], [6.486, 4.467, 18.466], [9.031, 5.297, 14.93], [1.878, 9.652, 17.019], [6.847, 10.496, 13.053], [5.777, 2.33, 16.439], [0.394, 8.038, 15.193], [6.166, 3.959, 12.577], [8.514, 4.653, 13.381], [3.073, 10.784, 17.053], [9.679, 8.844, 16.295], [1.673, 4.519, 17.398], [3.404, 0.728, 15.119], [2.343, 1.753, 17.365], [3.861, 3.628, 18.804], [0.9, 9.088, 14.126], [0.788, 1.39, 15.113], [4.795, 3.804, 16.343], [3.287, 4.688, 16.621]]}, "run_times": ["melt and quench of 2 cells with the learned potential PET-MAD, 64 runs (172 atoms): 2,081 to 5,936 s each on 4 vCPUs (AMD EPYC, Intel Xeon).", "r²SCAN relaxation, 128 runs (172 atoms): 104 to 733 s each on 16 vCPUs (AMD EPYC, Intel Xeon).", "HSE06 single point, 4 runs (172 atoms): 557 to 805 s each on 16 vCPUs (AMD EPYC)."]}